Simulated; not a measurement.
{"formula": "CaCuZnGa2", "space_group": "I-4m2", "property": "plasma frequency and Fermi velocity", "method": {"name": "r²SCAN", "program": "The DFT code and BoltzTraP2 26.3.1", "known_error": "In our tests on 28 metals, its plasma frequencies missed the measured ones by 13% in the median and were mostly too high, most of all in the magnets Fe and FeSn, at 1.7 and 2.6 times the measured."}, "notes": ["BoltzTraP2 interpolated the bands from 525 irreducible k-points. The sums over the Fermi surface are at 300 K, without spin–orbit coupling. The plasma frequency is Drude's, unscreened. All electrons are taken to have one mean free path λ, which isn't calculated. Correlations that make electrons heavier are left out."], "values": {"plasma_frequency_eV": 6.57, "rms_fermi_velocity_1e5_m_per_s": 8.81, "resistivity_times_mean_free_path_1e-16_ohm_m2": 10.4, "lowest_plasma_frequency_eV": 6.27, "highest_plasma_frequency_eV": 7.13, "resistivity_times_mean_free_path_along_best_axis_1e-16_ohm_m2": 10.0, "resistivity_times_mean_free_path_along_worst_axis_1e-16_ohm_m2": 10.6}, "structure": {"cell": {"a": 4.2, "c": 10.3}, "sites": [["Ca", "2a", 0, 0, 0], ["Cu", "2c", 0, 0.5, 0.25], ["Zn", "2d", 0, 0.5, 0.75], ["Ga", "4e", 0, 0, 0.3782]], "relaxed_in": "r²SCAN", "starting_structure": "a calculated one from the Alexandria database"}, "ground_state": {"method": "r²SCAN", "program": "dft", "energy_above_hull_meV_per_atom": 41, "magnetic_order": "none"}, "notes_on_the_results": {"notes": ["The plasma frequency is 6.27 eV in the ab plane and 7.13 along c, with a root mean square of 6.57. On their own k-mesh, these sums have 0.39 states per eV and atom at the Fermi level.", "The resistivity times λ is 10.6 × 10⁻¹⁶ Ω m² in the ab plane and 10.0 along c, with a harmonic mean of 10.4."]}, "run_times": {"this_property": ["r²SCAN single point with band energies, 4 runs (5 atoms, 512 k-points): from 9 s (bands at 89 k-points) to 27 s (bands at 320 k-points) on 4 vCPUs (AMD EPYC), summing to 65 s.", "r²SCAN single point with band energies (5 atoms, 512 k-points, bands at 525 k-points): 8 s on 16 vCPUs (AMD EPYC).", "BoltzTraP2, band interpolation and Boltzmann transport, 3 runs (5 atoms, 4 bands): from 10 s (210 irreducible k-points) to 12 s (525 irreducible k-points) on 4 vCPUs (AMD EPYC), summing to 33 s.", "Together these used 8.7 vCPU-minutes."]}}